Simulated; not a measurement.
{"formula": "LiV3O8", "space_group": "P2_1/m", "property": "formation and cohesive energy", "units": {"formation energy": "eV per atom", "cohesive energy": "eV per atom"}, "notes": ["These energies are for 0 K, without zero-point motion, and without spin–orbit coupling unless their method names it.", "The starting structure is a calculated one from the Materials Project, with 24 atoms in the primitive cell.", "The ground states with a U are in PBE+U (U = 2.4 eV on V).", "A method without structure_from relaxed the crystal itself. Its time sums all of its runs on this crystal, with any search of magnetic orders. A method with structure_from starts from that ground state, whose runs its time leaves out, and so does one with relaxed_again_from, which then relaxes the crystal by its own method. Runs on elements and free atoms, which many crystals share, are mostly left out too. Machines differ, so like runs' times can differ severalfold. K-points are counted before symmetry."], "calculated": {"the local density approximation": [{"method": "LDA", "program": "our DFT code", "notes": ["Its PAW files were made for PBE, and in tests two programs' LDA formation energies typically differed by 0.01 eV per atom, and by 0.02 in oxides."], "values": {"formation energy": -2.592}, "vCPU_hours": 0.31, "longest_run": "Our DFT code, LDA single point (24 atoms, 40 k-points, spin-polarised): 45 s on 4 vCPUs (AMD EPYC)"}], "GGAs": [{"method": "BLYP", "program": "our DFT code", "values": {"formation energy": -2.448}, "vCPU_hours": 0.2, "longest_run": "Our DFT code, BLYP single point (24 atoms, 40 k-points, spin-polarised): 46 s on 4 vCPUs (AMD EPYC)"}, {"method": "PBE", "program": "our DFT code", "values": {"formation energy": -2.312}, "vCPU_hours": 0.29, "longest_run": "Our DFT code, PBE single point (24 atoms, 40 k-points, spin-polarised): 46 s on 4 vCPUs (AMD EPYC)"}, {"method": "PBEsol", "program": "our DFT code", "values": {"formation energy": -2.36}, "vCPU_hours": 0.22, "longest_run": "Our DFT code, PBEsol single point (24 atoms, 40 k-points, spin-polarised): 47 s on 4 vCPUs (AMD EPYC)"}, {"method": "revPBE", "program": "our DFT code", "values": {"formation energy": -2.188}, "vCPU_hours": 0.34, "longest_run": "Our DFT code, revPBE single point (24 atoms, 40 k-points, spin-polarised): 47 s on 4 vCPUs (AMD EPYC)"}, {"method": "RPBE", "program": "our DFT code", "values": {"formation energy": -2.187}, "vCPU_hours": 0.4, "longest_run": "Our DFT code, RPBE single point with band energies (24 atoms, 40 k-points, bands at 93 k-points): 27 s on 16 vCPUs (Intel Xeon)"}], "GGAs with dispersion forces": [{"method": "BEEF-vdW", "program": "VASP 6.6.1", "values": {"formation energy": -2.316}}, {"method": "optB86b-vdW", "program": "VASP 6.6.1", "values": {"formation energy": -2.463}}, {"method": "optB88-vdW", "program": "VASP 6.6.1", "values": {"formation energy": -2.544}}, {"method": "PBE+D3", "program": "our DFT code", "values": {"formation energy": -2.297}, "vCPU_hours": 0.26, "longest_run": "Our DFT code, PBE+D3 single point (24 atoms, 40 k-points, spin-polarised): 46 s on 4 vCPUs (AMD EPYC)"}, {"method": "rev-vdW-DF2", "program": "VASP 6.6.1", "values": {"formation energy": -2.452}}, {"method": "revPBE+D3", "program": "our DFT code", "values": {"formation energy": -2.164}, "vCPU_hours": 0.2, "longest_run": "Our DFT code, revPBE+D3 single point (24 atoms, 40 k-points, spin-polarised): 48 s on 4 vCPUs (AMD EPYC)"}, {"method": "rVV10", "program": "VASP 6.6.1", "values": {"formation energy": -2.48}}, {"method": "vdW-DF-cx", "program": "VASP 6.6.1", "values": {"formation energy": -2.402}}, {"method": "vdW-DF2", "program": "VASP 6.6.1", "values": {"formation energy": -2.614}}, {"method": "vdW-DF3-opt2", "program": "VASP 6.6.1", "values": {"formation energy": -2.483}}], "meta-GGAs": [{"method": "LAK", "program": "VASP 6.6.1", "values": {"formation energy": -2.545}, "notes_on_the_results": {"notes": ["Its formation energy is from bcc Li (space group Im-3m), bcc V (space group Im-3m, antiferromagnetic in LAK, unlike the real metal) and O₂ molecules."]}}, {"method": "MS2", "program": "VASP 6.6.1", "values": {"formation energy": -2.372}}, {"method": "r²SCAN", "program": "our DFT code", "values": {"formation energy": -2.503, "cohesive energy": 5.7}, "vCPU_hours": 0.24, "longest_run": "Our DFT code, r²SCAN single point with band energies (24 atoms, 40 k-points, bands at 42 k-points): 14 s on 16 vCPUs (Intel Xeon)"}, {"method": "r²SCAN+D3", "program": "our DFT code", "values": {"formation energy": -2.5}, "vCPU_hours": 0.45, "longest_run": "Our DFT code, r²SCAN+D3 single point with band energies (24 atoms, 40 k-points, bands at 100 k-points): 52 s on 16 vCPUs (Intel Xeon)"}, {"method": "r²SCAN+D4", "program": "our DFT code", "values": {"formation energy": -2.539}, "vCPU_hours": 0.27, "longest_run": "Our DFT code, r²SCAN+D4 relaxation (24 atoms, 40 k-points, 10 steps): 17 s on 16 vCPUs (Intel Xeon)"}, {"method": "r²SCAN+rVV10", "program": "our DFT code", "values": {"formation energy": -2.539, "cohesive energy": 5.81}, "vCPU_hours": 0.22, "longest_run": "Our DFT code, r²SCAN+rVV10 relaxation (24 atoms, 40 k-points, 10 steps): 12 s on 16 vCPUs (AMD EPYC)"}, {"method": "SCAN", "program": "VASP 6.6.1", "values": {"formation energy": -2.543}, "notes_on_the_results": {"notes": ["Its formation energy is from bcc Li (space group Im-3m), bcc V (space group Im-3m, ferromagnetic in SCAN, unlike the real metal) and O₂ molecules."]}}], "functionals with a Hubbard U": [{"method": "PBE+U", "program": "our DFT code", "is_fitted_to_such_measurements": true, "notes": ["The reference energies of O₂, F₂, Cl₂ and each metal with a U, and most values of U, were fitted to measured formation enthalpies, which may have included this crystal's."], "values": {"formation energy": -2.37}, "vCPU_hours": 0.25, "longest_run": "Our DFT code, PBE+U single point (24 atoms, 40 k-points, spin-polarised): 50 s on 4 vCPUs (AMD EPYC)"}], "hybrid functionals": [{"method": "HSE06", "program": "our DFT code", "values": {"formation energy": -2.364}, "vCPU_hours": 0.8, "longest_run": "Our DFT code, HSE06 relaxation (24 atoms, 18 k-points, 9 steps): 88 s on 16 vCPUs (Intel Xeon)", "notes_on_the_results": {"notes": ["Its formation energy is from bcc Li (space group Im-3m), bcc V (space group Im-3m, ferromagnetic in the lowest state that our search found in HSE06, unlike the real metal; the moments lower it by about 35 meV per atom) and O₂ molecules."]}}, {"method": "HSE06+D3", "program": "our DFT code", "values": {"formation energy": -2.312}, "vCPU_hours": 0.73, "longest_run": "Our DFT code, HSE06+D3 relaxation (24 atoms, 18 k-points, 9 steps): 52 s on 16 vCPUs (AMD EPYC)", "notes_on_the_results": {"notes": ["Its formation energy is from bcc Li (space group Im-3m), bcc V (space group Im-3m, ferromagnetic in the lowest state that our search found in HSE06+D3, unlike the real metal; the moments lower it by about 35 meV per atom) and O₂ molecules."]}}, {"method": "HSEsol", "program": "our DFT code", "values": {"formation energy": -2.423}, "vCPU_hours": 2.2, "longest_run": "Our DFT code, HSEsol relaxation (24 atoms, 18 k-points, 7 steps): 5.7 min on 16 vCPUs (Intel Xeon)", "notes_on_the_results": {"notes": ["Its formation energy is from bcc Li (space group Im-3m), bcc V (space group Im-3m, ferromagnetic in the lowest state that our search found in HSEsol, unlike the real metal) and O₂ molecules."]}}, {"method": "r²SCAN0", "program": "our DFT code", "values": {"formation energy": -2.495}, "vCPU_hours": 0.81, "longest_run": "Our DFT code, r²SCAN0 relaxation (24 atoms, 18 k-points, 10 steps): 60 s on 16 vCPUs (AMD EPYC)", "notes_on_the_results": {"notes": ["Its formation energy is from bcc Li (space group Im-3m), bcc V (space group Im-3m, ferromagnetic in the lowest state that our search found in r²SCAN0, unlike the real metal) and O₂ molecules."]}}]}, "without_a_value": [{"methods": ["AM05 in VASP"], "why": "It ran, and gave no value of this that we count. Its report says: Elemental O couldn't be calculated in AM05, so there is no formation energy."}, {"methods": ["revTPSS in VASP"], "why": "Our set-up doesn't run it."}, {"methods": ["r²SCAN-L in VASP"], "why": "Our set-up doesn't run it."}, {"methods": ["OFR2 in VASP"], "why": "Our set-up doesn't run it."}]}